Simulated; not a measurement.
{"formula": "Rb2Cu2Cl5", "space_group": "Ima2", "property": "electric field gradients and quadrupole couplings", "method": {"name": "r²SCAN+U+rVV10 (U = 3 eV on Cu)", "program": "dft", "known_error": "In our tests on 74 crystals, none a known magnet or with a U, 83 quadrupole couplings lay typically 10% from the measured ones, but small ones can be far off, and in four salts with nearly degenerate d orbitals Fe's Mössbauer splittings were mostly 1.6 to 3 times too large."}, "notes": ["The gradients are for atoms at rest. Vzz is the tensor's principal value of largest size. A coupling is the size of eQVzz/h, for the isotope's tabulated quadrupole moment Q (Stone, IAEA, INDC(NDS)-0833, 2021). A site's number counts its element's sites in the structure's order.", "The gradients are those of the magnetic state, whose order, uneven filling of the orbitals or slight distortion can give a site a gradient or an asymmetry that the structure's symmetry forbids. Where it makes a site's atoms differ, the largest is given. An NQR line leaves out the hyperfine field of that order, which would split it.", "The remaining notes are on the crystal's structure and ground state.", "r²SCAN+U+rVV10 can choose the wrong magnetic order, or give one to a crystal that really has none."], "caution": "Some of these results are doubtful; see the notes after them.", "structure": {"cell": {"a": 21.221, "b": 6.634, "c": 6.662}, "sites": [["Rb", "8c", 0.1101, 0.0016, 0], ["Cu", "4a", 0, 0, 0.5007], ["Cu", "4b", 0.25, 0.5813, 0.9631], ["Cl", "4b", 0.25, 0.6012, 0.6103], ["Cl", "8c", 0.0001, 0.7497, 0.7505], ["Cl", "8c", 0.1484, 0.007, 0.5103]], "relaxed_in": "r²SCAN+U+rVV10 (U = 3 eV on Cu)", "starting_structure": "a calculated one from the Alexandria database"}, "values": {"sites": {"Rb": {"Vzz_1e21_V_per_m2": -2.37, "asymmetry": 0.09, "isotope": "87Rb", "quadrupole_coupling_size_MHz": 7.67, "highest_NQR_line_MHz": 3.84}, "Cu1": {"Vzz_1e21_V_per_m2": 0.63, "asymmetry": 0.08, "Vzz_axis": "along a", "isotope": "63Cu", "quadrupole_coupling_size_MHz": 3.36, "highest_NQR_line_MHz": 1.68}, "Cu2": {"Vzz_1e21_V_per_m2": -8.8, "asymmetry": 0.49, "Vzz_axis": "at 74° to its shortest bond (to Cl)", "isotope": "63Cu", "quadrupole_coupling_size_MHz": 46.8, "highest_NQR_line_MHz": 24.3}, "Cl1": {"Vzz_1e21_V_per_m2": 11.6, "asymmetry": 0.73, "isotope": "35Cl", "quadrupole_coupling_size_MHz": 22.9, "highest_NQR_line_MHz": 12.4}, "Cl2": {"Vzz_1e21_V_per_m2": 17.3, "asymmetry": 0.27, "isotope": "35Cl", "quadrupole_coupling_size_MHz": 34.2, "highest_NQR_line_MHz": 17.3}, "Cl3": {"Vzz_1e21_V_per_m2": 10.8, "asymmetry": 0.2, "isotope": "35Cl", "quadrupole_coupling_size_MHz": 21.4, "highest_NQR_line_MHz": 10.8}}}, "ground_state": {"method": "r²SCAN+U+rVV10", "program": "dft", "energy_above_hull_meV_per_atom": 18, "magnetic_order": "ferromagnetic", "kind_of_order_is_decided_in_this_method": false}, "notes_on_the_results": {"notes": ["At Cu1, a coarser mesh of k-points changes the gradient by 7%.", "By Löwdin's projections, Cu1's d orbitals hold 9.76 electrons, and dxy + dx²−y² − (dxz + dyz)/2 − dz² is −0.18, with z along the axis of Vzz; Cu2's d orbitals hold 9.58 electrons, and dxy + dx²−y² − (dxz + dyz)/2 − dz² is −0.33, with z along the axis of Vzz. These counts move charge from anions to cations, so they compare only between sites with like neighbours, and to about 0.03 electron. A positive imbalance makes Vzz more positive, but uneven p orbitals, which aren't counted, often outweigh it.", "At Rb, Cl1, Cl2 and Cl3, a coarser mesh of k-points may change the gradient by up to a quarter, or by 0.04 × 10²¹ V/m² where it is small.", "The remaining notes are on the crystal's structure and ground state.", "The magnetic order is undecided, since the lowest states are too close to rank with confidence.", "The electrons with a U may settle in several states, and this is the lowest that a search found in this cell.", "The crystal comes out as a metal with its U, which suits insulators: a U favours moments, and an order of charges or orbitals that would open a gap can be missed."]}, "run_times": {"this_property": ["r²SCAN+U+rVV10 single point with electric field gradients, 2 runs (18 atoms, spin-polarised): 1.7 min (240 k-points) and 2.2 min (392 k-points) on 16 vCPUs (AMD EPYC).", "r²SCAN+U+rVV10 single point (18 atoms, 288 k-points, spin-polarised): 2.1 min on 16 vCPUs (AMD EPYC).", "Together these used 96 vCPU-minutes."]}}